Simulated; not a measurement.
{"formula": "NaMg3Al6Si6O18(BO3)3(OH)4", "space_group": "R3m", "property": "piezoelectric response", "method": {"name": "r²SCAN, from the Berry phases and stresses of strained cells, the Born charges and the vibrations at Γ, at 0 K", "program": "dft", "known_error": "In our tests of r²SCAN on three crystals like wurtzite, d₃₃ was 2 to 20% from the measured one, and a soft crystal's coefficients, or those whose electrons' and atoms' parts largely cancel, can be much further off."}, "notes": ["The H nuclei's zero-point motion is left out, and can change the response greatly where a hydrogen bond is short or a group of atoms turns easily.", "The coefficients are the independent ones of one domain, in Voigt's notation, with x along a and y in the plane of a and b. e is for a held strain, and d for a free crystal. Both change sign in the inverted crystal.", "The remaining notes are on the crystal's structure and ground state.", "The gap in r²SCAN is typically 20 to 30% too narrow, by our tests."], "values": {"largest_longitudinal_e_C_per_m2": 0.38, "largest_longitudinal_d_pC_per_N": 2.3, "largest_shear_d_pC_per_N": 4.4, "size_of_hydrostatic_d_pC_per_N": 2.3, "largest_longitudinal_g_mV_m_per_N": 40.9, "largest_thickness_coupling_k2_percent": 1.4, "largest_shear_thickness_coupling_k2_percent": 1.8, "largest_clamped_film_e31f_C_per_m2": 0.16, "largest_harvesting_figure_GPa": 0.48, "e_C_per_m2": {"e15": -0.26, "e22": -0.02, "e31": -0.24, "e33": -0.3}, "d_pC_per_N": {"d15": -4.4, "d22": 0.2, "d31": -0.4, "d33": -1.5}, "elastic_constants_GPa": {"C11": 317, "C12": 107, "C13": 49.4, "C33": 176, "C44": 60.7, "C14": -11.8}}, "structure": {"cell": {"a": 15.968, "c": 7.185}, "sites": [["Na", "3a", 0, 0, 0.0007], ["Mg", "9b", 0.0632, 0.9368, 0.6303], ["Al", "18c", 0.0352, 0.405, 0.3109], ["H", "3a", 0, 0, 0.3476], ["H", "9b", 0.1346, 0.8654, 0.8797], ["Si", "18c", 0.0018, 0.1923, 0.259], ["B", "9b", 0.2233, 0.7767, 0.47], ["O", "3a", 0, 0, 0.4801], ["O", "9b", 0.0925, 0.9075, 0.1688], ["O", "9b", 0.1351, 0.8649, 0.7453], ["O", "9b", 0.2405, 0.7595, 0.8562], ["O", "9b", 0.2716, 0.7284, 0.4459], ["O", "18c", 0.0093, 0.1984, 0.4809], ["O", "18c", 0.0483, 0.3811, 0.8422], ["O", "18c", 0.1228, 0.3952, 0.4809]], "relaxed_in": "r²SCAN", "starting_structure": "a calculated one from the Materials Cloud three-dimensional crystals database, as copied in the data set Massive Atomic Diversity"}, "ground_state": {"method": "r²SCAN", "program": "dft", "energy_above_hull_meV_per_atom": 0, "magnetic_order": "none"}, "notes_on_the_results": {"notes": ["The longitudinal e is largest in size along (x, y, z) = (0.00, 0.68, 0.73), at −0.38 C/m². Of that, +0.01 comes from the electrons with the atoms held, and −0.39 from the atoms' shifts.", "A plate's most nearly longitudinal thickness vibration has a coupling k² of up to 1.4%, with the plate's normal along (x, y, z) = (0.00, −0.51, 0.86). Along it, the static permittivity with the cell held is 5.8, and the stiffness against stretching is 178 GPa. A shear thickness vibration's k² is up to 1.8%, with the normal along (x, y, z) = (0.00, −1.00, 0.02). Its motion is along (x, y, z) = (0.00, −0.04, 1.00), with an e of 0.26 C/m² in size and a stiffness at zero field of 60.4 GPa. The static permittivity along that normal is 7.0.", "In a film that its substrate holds in the plane, the transverse coefficient e₃₁,f, which is the charge on its faces for a stretch in the plane, is up to 0.16 C/m² in size, with the film's normal along (x, y, z) = (0.00, −0.84, 0.55). With that normal, e₃₁,f is +0.16 C/m² for a stretch along (x, y, z) = (0.00, 0.55, 0.84), against 0.00 for one across that. Of the +0.16, −0.16 comes from the electrons with the atoms held, and +0.32 from the atoms' shifts. The harvesting figure e₃₁,f²/ε is up to 0.48 GPa, with the normal along (x, y, z) = (0.00, 0.06, 1.00), where e₃₁,f is 0.15 C/m² in size and the film's relative permittivity is 5.4.", "In size, the largest longitudinal d is 2.3 pC/N, along (x, y, z) = (0.00, −0.73, 0.68). The largest voltage coefficient g of a plate with electrodes on its faces, which is d over the free crystal's permittivity, both along its normal, is 40.9 mV m/N, along (x, y, z) = (0.00, −0.66, 0.75). The largest shear coefficient of any cut is 4.4 pC/N in size, with the field along any direction normal to c, and the shear in a plane that contains the field. The hydrostatic coefficient, which is the polarisation that an equal pressure on all sides gives, is 2.3 pC/N in size. For a field along the polar axis, in whichever sense gives the larger result, the least of the three principal strain coefficients is 0.4 pC/N. That is no further from zero than its error of 0.8 pC/N, so its sign isn't settled."]}, "run_times": {"this_property": ["r²SCAN DFPT Γ-point phonons, permittivity and Born charges with their ground state (54 atoms, 28 k-points, further k-points of its own for the field's response): 2.5 min on 16 vCPUs (AMD EPYC).", "r²SCAN single point with Berry-phase polarisation, 5 runs (54 atoms, 4×4×4 k-mesh): 32 to 48 s each on 16 vCPUs (Intel Xeon), summing to 3.3 min.", "Together these used 94 vCPU-minutes."]}}